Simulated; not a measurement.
{"formula": "CsY(SeO3)Cl2", "space_group": "P2_1/c", "property": "relaxed structure and formation energy", "method": {"name": "r²SCAN+rVV10", "program": "dft", "known_error": "On compounds with a large volume per atom in our tests, it missed measured formation enthalpies by 0.06 eV per atom and volumes by 1.7% on average. Its competing phases and elements may have used one too. Put on one zero, their energies agreed within 0.13 meV per atom in nine of ten, but about one magnetic run in fifty ended in another state."}, "notes": ["A learned potential took the relaxation's first steps, and DFT finished it. No distortion of lower symmetry was looked for, except any that an order of spins or orbitals brings, so the crystal may be unstable against one.", "The hull is built from a list of measured and predicted phases of these elements, in the same method. Most of those were relaxed by a learned potential and then loosely by DFT, which in a few left the potential's cell as it was.", "In our tests the cohesive energies of 22 transition metals missed by 0.4 eV per atom on average, and a compound carries its elements' errors in proportion.", "A label such as Cl1 counts that element's sites, in the structure's order.", "Our list of phases has no other structure of this formula, so none was compared.", "The gap in r²SCAN+rVV10 is typically 20 to 30% too narrow, by our tests."], "values": {"formation_energy_eV_per_atom": -2.286, "energy_above_hull_meV_per_atom": 3, "cohesive_energy_eV_per_atom": 4.66, "band_gap_eV": 4.92, "gap_is_direct": false, "least_direct_gap_eV": 4.96, "density_g_per_cm3": 3.53, "volume_Å3_per_atom": 24.65, "magnetic_order": "none", "dimensions_of_bonding": 3, "is_polar": false, "nearest_neighbours_Å": {"Se–O": 1.67, "Y–O": 2.27, "Y–Cl": 2.63, "Cs–O": 3.16}, "neighbours": {"Cs": "2 O at 3.16 and 3.67 Å and 6 Cl at 3.38 to 3.83 Å [1 more O at 4.11 Å]", "Y": "5 O at 2.27 to 2.43 Å and 2 Cl at 2.63 and 2.64 Å [distorted YO₅Cl₂ pentagonal bipyramid]", "Se": "3 O (1 at 1.67 and 2 at 1.72 Å) [SeO₃ trigonal pyramid]", "Cl1 and Cl2": "1 Y at 2.63 to 2.64 Å and 3 Cs at 3.38 to 3.83 Å", "O1": "1 Se at 1.72 Å, 2 Y at 2.28 and 2.40 Å and 1 Cs at 3.67 Å", "O2": "1 Se at 1.72 Å and 2 Y at 2.27 and 2.43 Å", "O3": "1 Se at 1.67 Å, 1 Y at 2.29 Å and 1 Cs at 3.16 Å"}, "shortest_distances_of_other_pairs_Å": {"Y–Y": 3.91, "Cs–Se": 4.08}, "lowest_mixture_of_other_formulas": [{"formula": "Y(SeO3)Cl", "space_group": "Pnma", "share_of_atoms": 0.75, "formation_energy_eV_per_atom": -2.271, "structure_is_from": "the Materials Project"}, {"formula": "CsCl", "space_group": "Pm-3m", "share_of_atoms": 0.25, "formation_energy_eV_per_atom": -2.341, "structure_is_from": "the Materials Project"}], "energy_above_that_mixture_meV_per_atom": 3}, "structure": {"cell": {"a": 6.623, "b": 6.933, "c": 17.593, "beta": 102.51}, "sites": [["Cs", "4e", 0.246, 0.2102, 0.0579], ["Y", "4e", 0.1388, 0.67, 0.2576], ["Se", "4e", 0.3611, 0.1785, 0.2948], ["Cl", "4e", 0.1262, 0.6907, 0.1071], ["Cl", "4e", 0.2342, 0.6383, 0.4108], ["O", "4e", 0.178, 0.1555, 0.7524], ["O", "4e", 0.1863, 0.5057, 0.7697], ["O", "4e", 0.4907, 0.6606, 0.2706]], "relaxed_in": "r²SCAN+rVV10", "before_relaxation": {"source": "a calculated one from the Materials Project", "space_group": "P2_1/c", "cell": {"a": 6.717, "b": 7.083, "c": 18.178, "beta": 103.2}, "sites": [["Cs", "4e", 0.2437, 0.2074, 0.0549], ["Y", "4e", 0.1402, 0.6742, 0.2577], ["Se", "4e", 0.3616, 0.1789, 0.2927], ["Cl", "4e", 0.1262, 0.6843, 0.1103], ["Cl", "4e", 0.232, 0.6546, 0.4084], ["O", "4e", 0.1773, 0.1508, 0.7561], ["O", "4e", 0.1826, 0.5012, 0.7652], ["O", "4e", 0.4933, 0.6702, 0.2725]]}}, "notes_on_the_results": {"notes": ["Through its 2 Cl and 5 O, Y shares edges with 2 Y and 1 Se, and corners with 3 Se. Through its 3 O, Se shares an edge with 1 Y, and corners with 3 Y. That count leaves out Cs.", "The formation energy is relative to bcc Cs, hcp Y (ferromagnetic in r²SCAN+rVV10, unlike the real metal; the moments lower that metal by about 40 meV per Y atom), trigonal Se, Cl₂ molecules and O₂ molecules.", "The relaxed crystal is itself among the listed phases, one from the Materials Project, and the Materials Project or the COD lists a sample in its space group.", "No moments survive from a start with parallel spins.", "The band gap is indirect, from a point near k = (0.15, 0.28, 0.29) to a point near k = (0.42, 0, −0.33). The least direct gap lies at a point near k = (0.25, 0, 0). Here k is in the reciprocal axes of the conventional cell."]}, "run_times": {"relaxation_and_ground_state": ["The learned potential PET-MAD, first guess at the structure, which DFT may not use (32 atoms): 12 s on 4 vCPUs (AMD EPYC).", "r²SCAN+rVV10 single point, 2 runs (32 atoms): 21 s (12 k-points, spin-polarised) and 22 s (60 k-points) on 16 vCPUs (AMD EPYC).", "r²SCAN+rVV10 relaxation (32 atoms, 12 k-points, 6 steps): 24 s on 16 vCPUs (AMD EPYC).", "r²SCAN+rVV10 single point with band energies, 3 runs (32 atoms, 12 k-points): from 14 s (bands at 15 k-points) to 29 s (bands at 58 k-points) on 16 vCPUs (AMD EPYC), summing to 68 s.", "Together these used 37 vCPU-minutes."]}}